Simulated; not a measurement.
{"title": "Selective deposition: binding and first reactions of hexyne [3-hexyne] on amorphous HfO₂ with 6.7 OH per nm²", "notation": "A star marks what is bound to the surface. ·H marks a molecule or ligand that has taken up a hydrogen.", "series": [{"series": "Selective deposition: hexyne [3-hexyne] on each surface", "what_changes": "the surface"}, {"series": "Selective deposition: each inhibitor on amorphous HfO₂ with 6.7 OH per nm²", "what_changes": "the inhibitor"}], "method": {"slab": "The slab was cut from a glass that the learned potential PET-MAD-S 1.6 quenched from the melt, and that r²SCAN+rVV10 relaxed to zero stress. Its lower part is held, and carries three split water molecules. That potential placed the water, and annealed the slab, and r²SCAN+rVV10 then chose among several forms. For this record DFT relaxed all but the 49 held atoms of the slab's 105 (Hf₂₈H₁₄O₆₃), in a periodic cell of 11.05 by 10.82 Å at 92° (1.19 nm²) that is 35 Å high.", "dft": "Plane-wave PAW DFT, with a cutoff of 540 eV (around which the plane waves fade out), the Γ point alone, Gaussian smearing of 0.01 eV and a dipole correction. Each gas is one molecule in a box, at the same cutoff. Structures were converged on r²SCAN+rVV10's own forces, to 0.03 eV/Å unless a doubt says otherwise, by our optimiser, in which a learned potential only chooses the next point. Each energy is then a single point with a search for lower electronic states, magnetic ones included. The values in HSE06-D3(BJ), optB88-vdW, rev-vdW-DF2 and ωB97M-V are such single points on r²SCAN+rVV10's structures, and not those methods' own minima or saddles.", "search_for_poses": "Poses of the whole molecule were proposed by the learned potential PET-MAD-S 1.6.0 and another learned potential, from 240 starts and by brief heating. DFT relaxed 6 of the lowest. The bound state is the lowest that stayed whole, of those and of the reactions' own starts, and a lower one may exist.", "search_for_reactions": "The sorts of reaction were chosen by rule, from the molecule's groups and the face's sites. Each was searched with the potential PET-MAD (PET-MAD-S 1.6, learned from r²SCAN without spin), with D3(BJ) added, from many docked starts at a few sites of each kind and from the lowest poses, by climbing from half-made bonds and by driving them. A second search with a learned potential proposed further paths. DFT followed the likeliest paths of the likeliest sorts, going by their tops and by how firmly their products are held. A product is its own path's, and a lower one may lie at another site. A saddle has a negative curvature in DFT, and was followed down on both sides. No barrier was searched for between the gas, the bound state and a path's own start, unless its outcome or doubts say so. A lower path, or another reaction altogether, may exist.", "warnings": "The optimiser's points go through the program's interface for dynamics, which can warn of a trajectory's energy whenever the search jumps to an unrelated structure. A real change of electronic state at a given structure shows against its single point, and is then listed as a doubt.", "states": "All of these are r²SCAN+rVV10's, unless a key names another method. An atom's number is its place in the cell, and a bonded neighbour is any atom within about 1.3 times the sum of the covalent radii, which at a saddle can be a mere contact. Energies count from the surface before the step, with any arriving gas far away. An imaginary wavenumber is from DFT's curvature along a direction that the optimiser's model gave, so its size is a lower limit. A slab's gap and edges are those of the whole thin slab at its k-points, surface states and underside included, so they aren't the material's own. Where a molecule has no bound empty level, its LUMO is a state of its box. The dipole is the whole cell's, and is positive where its positive end is on top. Lists of vibrations hold the other atoms still, and so can give a smaller imaginary one. Positions are those of the molecule and the atoms that hold it, with the vacuum along +z."}, "known_errors": ["This method's transition states missed our check against measurements: r²SCAN+rVV10 put 18 of 19, mostly of small molecules on silicon and metals, lower against the gas than experiments do, and was off by 0.38 eV on average (76% of their mean size, or 3.7 decades in a rate at 250 °C), and rev-vdW-DF2 by 0.30 eV (59%). A second check judged r²SCAN+rVV10's mean errors by pass marks that we fixed beforehand. Its measurements are mostly of small molecules, and its desorptions mostly of weakly bound ones, near 200 K. The 55 free-energy barriers to desorption from metals were 22% off, mostly too high, which passes, but is no better than guessing one value for all (rev-vdW-DF2 was 30% off, mostly too low, and misses). Without Au and Ag r²SCAN+rVV10's error is 32%, which would miss. The 31 on bare oxides and graphite were 18% off, which passes (rev-vdW-DF2 was 29% off, and misses). The 20 prefactors of desorption were 1.5 decades off, mostly too high, which only just passes, but is no better than guessing one value for all. The 16 free-energy barriers to a first reaction on metals were 26% off, mostly too low, which misses (rev-vdW-DF2 was 26% off, mostly too low, and misses). The 14 free-energy barriers to a layer's decomposition on metals were 51% off, mostly too high, which misses, and is no better than guessing one value for all (rev-vdW-DF2 was 50% off, and misses). The worst was four times too high, in a perfect layer that left its fragments no free site, and 3 more layers gave no value. The 10 chances that a precursor reacts at a collision were 4.2 decades off, too high in 8, which misses, and is no better than guessing one value for all (rev-vdW-DF2 was 4.0 decades off, too high in 8, and misses). About half of those references are our estimates from the dose that saturates a face, whereas the calculation is for its best site. The 12 chances that H₂ or CH₄ reacts at a collision with a metal were 1.6 decades off, too high in 12, which passes (rev-vdW-DF2 was 1.0 decades off, too high in 10, and passes). The 43 full layers' densities were 27% off, which misses. On metals the outcome was right for 42 of 43 molecules that react on heating, and 18 of 27 that leave whole, which misses. Another 5 of its slowest cases hadn't ended. No rate was checked for a precursor of Mo, Ru or Hf, on a native oxide, or for any precursor on a layer.", "In r²SCAN+rVV10, 39 bound states moved by 0.02 eV on average (1% of the binding), and by 0.2 eV at most. The tops of 34 fastest reactions moved by 0.11 eV (11% of the barrier): four were lower by 0.1 to 0.5 eV, and three were higher, the worst by 0.8 and 1.2 eV. Once a slower reaction's top fell by 0.5 eV, which made it the fastest. Both searches share their potentials and their rules for sites, so they can miss the same path.", "Outside the rates, energies are electronic ones, extrapolated to no smearing, with no zero-point, thermal or entropy terms and no spin–orbit coupling. They hold for this slab and coverage, and the slab's size wasn't varied for this case.", "The face is one ideal slab, without steps, defects or impurities other than any that its description names, and it carries one such molecule in each cell.", "These are calculated steps on ideal slabs, and no forecast of whether or where a film grows, even where the methods agree. A rule that we built on such steps called 22 of 50 published cases of selective deposition rightly (44%), where always saying “no selectivity” gets 25."], "doubts": ["This is one patch of 1.2 nm² of one glass, whose sites differ from each other and from other patches'."], "binding": {"value": {"quantity": "adsorption energy, which is negative where it binds. With its sign turned it's the barrier to desorption, if none lies in the way of adsorption", "eV": {"r²SCAN+rVV10": -0.95, "HSE06-D3(BJ)": -1.05, "optB88-vdW": -1.01, "rev-vdW-DF2": -0.77, "ωB97M-V": -1.04}, "agreement": "The slab's 5 methods with dispersion agree on the sign, and span 0.28 eV, or 29% of r²SCAN+rVV10's value."}, "relaxed_poses_above_the_lowest_in_r²SCAN+rVV10_eV": "0.00, 0.01, 0.01, 0.02, 0.04, 0.63 (it reacted). These are the relaxations' own energies, before any search for a lower magnetic state.", "held_by": "no bond or hydrogen bond, going by distances", "shortest_distances_Å": {"its C to the face's Hf": 2.91}, "states": {"the surface alone": {"bonded_neighbours_Å": {"Hf73": "O59 1.95, O63 2.05, O76 2.08, O77 2.09, O66 2.20, O67 2.23"}, "bader_charges_e": {"Hf73": 2.67}, "gap_eV": {"r²SCAN+rVV10": 4.29, "HSE06-D3(BJ)": 5.31}, "band_edges_from_the_vacuum_eV": {"r²SCAN+rVV10": {"highest_filled": -5.69, "lowest_empty": -1.4}, "HSE06-D3(BJ)": {"highest_filled": -6.39, "lowest_empty": -1.07}}, "dipole_e_Å": 0.45}, "the free molecule": {"bonded_neighbours_Å": {"C106": "H114 1.09, H112 1.09, H113 1.09, C107 1.53", "C108": "C109 1.21, C107 1.45", "C109": "C108 1.21, C110 1.45"}, "bader_charges_e": {"C106": 0.06, "C108": -0.21, "C109": -0.21}, "homo_lumo_gap_eV": {"r²SCAN+rVV10": 5.93, "HSE06-D3(BJ)": 6.21}}, "the bound molecule": {"bonded_neighbours_Å": {"Hf73": "O59 1.98, O63 2.06, O76 2.08, O77 2.11, O66 2.20, O67 2.27", "C106": "H114 1.09, H112 1.09, H113 1.09, C107 1.53", "C108": "C109 1.21, C107 1.46", "C109": "C108 1.21, C110 1.45"}, "bader_charges_e": {"Hf73": 2.68, "C106": 0.06, "C108": -0.25, "C109": -0.22, "sum over the atoms from the gas": 0.02}, "gap_eV": {"r²SCAN+rVV10": 4.29, "HSE06-D3(BJ)": 5.26}, "dipole_e_Å": 0.58}}, "vibrations": {"method": "r²SCAN+rVV10, harmonic, with imaginary wavenumbers written as negative", "moving_atoms": "C6H10", "zero_point_energy_less_the_reactants_eV": 0.03, "wavenumbers_per_cm": [3112, 3110, 3105, 3086, 3060, 3031, 3030, 3014, 2988, 2987, 2297, 1496, 1494, 1486, 1482, 1468, 1446, 1392, 1388, 1343, 1343, 1293, 1283, 1159, 1108, 1092, 1083, 1066, 995, 932, 794, 787, 694, 550, 453, 393, 309, 234, 222, 184, 123, 112, 95, 83, 81, 52, 47, 18]}, "positions_Å": "O59 6.99 -0.35 13.54; O63 8.85 1.72 14.27; O66 6.57 1.88 15.14; O67 8.23 -2.07 14.86; Hf73 7.92 0.14 15.21; O76 9.94 -0.33 15.34; O77 6.37 -0.24 16.60; C106 8.71 -1.17 19.70; C107 9.14 -0.86 18.26; C108 8.94 0.54 17.92; C109 8.77 1.72 17.70; C110 8.60 3.15 17.53; C111 8.39 3.88 18.86; H112 9.27 -0.58 20.42; H113 8.88 -2.23 19.91; H114 7.65 -0.97 19.82; H115 8.57 -1.52 17.59; H116 10.20 -1.11 18.11; H117 9.49 3.56 17.04; H118 7.77 3.35 16.86; H119 7.51 3.50 19.38; H120 8.25 4.95 18.68; H121 9.24 3.75 19.53"}, "reactions": [{"sort": "addition of the face's O–H across its C≡C bond", "equation": "O–H* + hexyne → O–(hexyne·H)*", "outcome": "DFT's search first gave a path at whose start the molecule's C had already bonded to the face. DFT drove that back, to a minimum at about -0.61 eV in r²SCAN+rVV10, and the saddle on that way is the one given. The rest of the path has a saddle 1.03 eV lower in r²SCAN+rVV10, and any doubts or notes on a saddle are that part's. The other proposed paths weren't followed again.", "doubts": ["Some of these results are doubtful; see the notes after them."], "values": [{"quantity": "barrier, from the bound molecule to the highest saddle", "eV": {"r²SCAN+rVV10": 1.72, "HSE06-D3(BJ)": 1.89, "optB88-vdW": 1.7, "rev-vdW-DF2": 1.65, "ωB97M-V": 1.97}, "agreement": "The slab's 5 methods with dispersion span 0.32 eV, or 19% of r²SCAN+rVV10's value."}, {"quantity": "energy of the highest saddle, from the reactants apart", "eV": {"r²SCAN+rVV10": 0.77, "HSE06-D3(BJ)": 0.84, "optB88-vdW": 0.69, "rev-vdW-DF2": 0.88, "ωB97M-V": 0.93}, "agreement": "The slab's 5 methods with dispersion agree on the sign, and span 0.24 eV, or 31% of r²SCAN+rVV10's value."}, {"quantity": "reaction energy with all the products on the surface, from the reactants apart", "eV": {"r²SCAN+rVV10": -1.93, "HSE06-D3(BJ)": -2.05, "optB88-vdW": -1.92, "rev-vdW-DF2": -1.78, "ωB97M-V": -1.83}, "agreement": "The slab's 5 methods with dispersion agree on the sign, and span 0.27 eV, or 14% of r²SCAN+rVV10's value."}], "states": [{"state": "the saddle", "lengths_Å": {"O100–H104": 1.73, "O103–C108": 2.08, "O103–H104": 0.99}, "imaginary_wavenumber_per_cm": 202, "bonded_neighbours_Å": {"O100": "H101 0.96, Hf71 2.08", "O103": "H104 0.99, Hf55 2.04", "H104": "O103 0.99", "C108": "C109 1.26, C107 1.46"}, "bader_charges_e": {"O100": -1.26, "O103": -1.21, "H104": 0.62, "C108": -0.4}, "gap_eV": {"r²SCAN+rVV10": 3.98, "HSE06-D3(BJ)": 4.93}, "dipole_e_Å": 0.72}, {"state": "the path's end", "is": "a minimum", "energy_eV": -1.93, "lengths_Å": {"H101–C109": 1.09, "C108–O103": 1.35, "O100–H101": 3.44, "H104–O100": 0.97, "O103–H104": 2.15}, "bonded_neighbours_Å": {"O100": "H104 0.97, Hf71 2.01", "H101": "C109 1.09", "O103": "C108 1.35, Hf55 2.07", "H104": "O100 0.97", "C108": "O103 1.35, C109 1.36, C107 1.50", "C109": "H101 1.09, C108 1.36, C110 1.50"}, "bader_charges_e": {"O100": -1.27, "H101": 0.02, "O103": -1.27, "H104": 0.58, "C108": 0.57, "C109": -0.11, "sum over the atoms from the gas": 0.55}, "gap_eV": {"r²SCAN+rVV10": 3.71, "HSE06-D3(BJ)": 4.6}, "dipole_e_Å": 0.41}], "vibrations_at_its_top": {"method": "r²SCAN+rVV10, harmonic, with imaginary wavenumbers written as negative", "moving_atoms": "C6H12O2", "zero_point_energy_less_the_reactants_eV": 0.04, "wavenumbers_per_cm": [3859, 3207, 3129, 3104, 3095, 3083, 3061, 3044, 3033, 2997, 2966, 2959, 1893, 1522, 1498, 1493, 1488, 1473, 1432, 1392, 1379, 1339, 1309, 1282, 1273, 1123, 1092, 1083, 1081, 1063, 1055, 1002, 911, 878, 805, 777, 768, 732, 548, 532, 519, 495, 436, 426, 378, 322, 289, 277, 251, 226, 187, 174, 159, 130, 123, 99, 72, 58, 54, -220]}, "positions_Å": {"the saddle": "Hf55 4.19 4.87 16.78; Hf71 7.45 6.68 15.49; O100 6.57 7.81 17.00; H101 7.18 7.99 17.72; O103 5.18 5.88 18.27; H104 5.59 6.69 17.88; C106 5.69 3.88 20.52; C107 6.68 5.00 20.21; C108 7.06 5.17 18.81; C109 7.90 5.24 17.87; C110 9.30 4.69 17.98; C111 9.35 3.21 17.59; H112 4.73 4.08 20.05; H113 5.54 3.81 21.60; H114 6.05 2.92 20.16; H115 7.64 4.80 20.72; H116 6.31 5.95 20.60; H117 9.99 5.26 17.36; H118 9.67 4.79 19.02; H119 8.76 2.60 18.28; H120 10.38 2.83 17.61; H121 8.95 3.06 16.58", "the path's end": "Hf55 4.22 4.64 16.75; Hf71 7.42 6.72 15.38; O100 6.59 7.74 16.90; H101 7.25 4.38 17.22; O103 5.21 5.43 18.39; H104 6.04 7.21 17.50; C106 5.39 4.56 21.22; C107 6.40 5.41 20.44; C108 6.37 5.10 18.97; C109 7.40 4.54 18.28; C110 8.76 4.14 18.78; C111 9.25 2.87 18.07; H112 4.39 4.69 20.81; H113 5.37 4.84 22.27; H114 5.65 3.50 21.16; H115 7.40 5.27 20.84; H116 6.15 6.47 20.56; H117 9.48 4.95 18.58; H118 8.77 3.98 19.86; H119 8.60 2.02 18.29; H120 10.27 2.61 18.36; H121 9.24 3.02 16.98"}, "notes_on_the_results": {"doubts": ["Its top is that of an earlier step, on the one way that DFT traced back from its path's start, and another way might be lower."]}}], "rates": {"about": "Rates are by transition-state theory, from each named method's energies on r²SCAN+rVV10's structures, with a value for each temperature. The spread is the range of the methods' logarithms. rev-vdW-DF2 and optB88-vdW are close kin, so their agreement shows little. Gases are ideal, with their translation, rigid rotation, symmetry number and spin. Calculated vibrations are r²SCAN+rVV10's harmonic ones, of the whole molecule and of the surface's light atoms that it engages. A small imaginary one counts as real, and any under 50 cm⁻¹ is raised to that. Every site is taken to cover 0.2 nm², to match the calculated one, to ignore its neighbours and to trap each molecule that strikes it while it's empty. Desorption follows from that by detailed balance. “At once” marks a constant over kT/h, about 10¹³ s⁻¹, where this theory fails and no spread is given. A reaction's rate is how fast an unreacted site is converted for good, if that were its only reaction. A product can fall back until its by-product leaves, or until a further step uses it up, which is assumed to take a second. Only the time that a site spends unreacted is counted, so a rate can exceed that step's. The rate includes the wait for a molecule, so it can't exceed the collisions, and methods that all reach that limit may still differ on the barrier. Tunnelling, other conformers and a weakly bound molecule's free gliding are left out, so the spread isn't the whole error. These are single steps on an ideal face, and not rates of growth.", "celsius": [150, 250, 350, 450], "gas_pressure_Pa": 10, "log10_collisions_with_a_site_per_second": [4.5, 4.4, 4.4, 4.3], "the_whole_molecule": {"vibrations": "calculated", "entropy_of_adsorption_J_per_mol_K_at_250_C_and_1_bar": -168, "desorption": {"log10_prefactor_per_second_at_250_C": 17.0, "arrhenius_activation_energy_eV_at_250_C": {"r²SCAN+rVV10": 0.85, "rev-vdW-DF2": 0.67, "optB88-vdW": 0.9, "HSE06-D3(BJ)": 0.95, "ωB97M-V": 0.93}, "log10_rate_constant_per_second": {"r²SCAN+rVV10": [6.9, 8.8, 10.1, 11.0], "rev-vdW-DF2": [9.0, 10.6, 11.6, 12.3], "optB88-vdW": [6.2, 8.3, 9.6, 10.6], "HSE06-D3(BJ)": [5.7, 7.9, 9.3, 10.3], "ωB97M-V": [5.9, 8.0, 9.4, 10.4], "spread": [3.3, 2.7, 2.3, 2.0]}}, "log10_share_of_sites_taken_if_it_did_not_react": {"r²SCAN+rVV10": [-2.4, -4.4, -5.7, -6.7], "rev-vdW-DF2": [-4.6, -6.1, -7.2, -7.9], "optB88-vdW": [-1.7, -3.9, -5.3, -6.3], "HSE06-D3(BJ)": [-1.3, -3.5, -4.9, -6.0], "ωB97M-V": [-1.4, -3.6, -5.1, -6.1], "spread": [3.3, 2.6, 2.3, 1.9]}}, "reactions": [{"equation": "O–H* + hexyne → O–(hexyne·H)*", "vibrations": "calculated", "over_its_transition_state_from_the_bound_molecule": {"log10_prefactor_per_second_at_250_C": 10.8, "arrhenius_activation_energy_eV_at_250_C": {"r²SCAN+rVV10": 1.69, "rev-vdW-DF2": 1.62, "optB88-vdW": 1.66, "HSE06-D3(BJ)": 1.86, "ωB97M-V": 1.93}, "log10_rate_constant_per_second": {"r²SCAN+rVV10": [-9.3, -5.5, -2.9, -1.0], "rev-vdW-DF2": [-8.4, -4.8, -2.3, -0.5], "optB88-vdW": [-9.0, -5.2, -2.7, -0.8], "HSE06-D3(BJ)": [-11.4, -7.1, -4.2, -2.2], "ωB97M-V": [-12.2, -7.8, -4.8, -2.7], "spread": [3.8, 3.0, 2.5, 2.2]}}, "log10_reverse_rate_constant_per_second": {"r²SCAN+rVV10": [-18.8, -12.8, -8.7, -5.7], "rev-vdW-DF2": [-18.4, -12.4, -8.4, -5.4], "optB88-vdW": [-17.8, -11.9, -8.0, -5.1], "HSE06-D3(BJ)": [-21.1, -14.6, -10.2, -7.0], "ωB97M-V": [-19.5, -13.4, -9.2, -6.1], "spread": [3.3, 2.7, 2.2, 1.9]}, "log10_chance_that_a_colliding_molecule_reacts_before_it_leaves": {"r²SCAN+rVV10": [-16.2, -14.3, -13.0, -12.0], "rev-vdW-DF2": [-17.5, -15.3, -13.8, -12.7], "optB88-vdW": [-15.2, -13.5, -12.3, -11.4], "HSE06-D3(BJ)": [-17.0, -15.0, -13.6, -12.5], "ωB97M-V": [-18.1, -15.8, -14.3, -13.1], "spread": [2.9, 2.3, 2.0, 1.7]}, "log10_rate_per_site_per_second": {"r²SCAN+rVV10": [-11.7, -9.9, -8.6, -7.7], "rev-vdW-DF2": [-13.0, -10.9, -9.5, -8.4], "optB88-vdW": [-10.8, -9.1, -7.9, -7.1], "HSE06-D3(BJ)": [-12.6, -10.6, -9.2, -8.2], "ωB97M-V": [-13.7, -11.4, -9.9, -8.8], "spread": [2.9, 2.3, 2.0, 1.7]}}]}, "run_times": ["placing of the adsorbate's starts, by geometry alone: 3 s on 4 vCPUs (Intel Xeon).", "relaxations with a learned potential, and not DFT, 2 runs (121 atoms): 2 to 46 s each on one shared H100.", "anneals by molecular dynamics, and relaxations with a learned potential, and not DFT, 2 runs (121 atoms): 56 to 58 s each on one shared H100.", "search for poses with the learned potential PET-MAD-S 1.6.0 and D3 (121 atoms): 1,993 s on 16 vCPUs (AMD EPYC).", "r²SCAN+rVV10 relaxation, with the learned potential PET-MAD choosing the steps, 10 runs (105 to 121 atoms): 51 to 243 s each on 16 vCPUs (AMD EPYC).", "r²SCAN+rVV10 single point, with a search for lower electronic states, 9 runs (105 to 121 atoms): 91 to 216 s each on 16 vCPUs (AMD EPYC).", "r²SCAN+rVV10 relaxation of a molecule in the DFT code, with the learned potential PET-MAD choosing the steps (16 atoms): 26 s on 8 vCPUs (AMD EPYC).", "r²SCAN+rVV10 single point of a molecule in the DFT code, with a search for lower electronic states (16 atoms): 35 s on 8 vCPUs (AMD EPYC).", "search for the step's paths with the learned potential PET-MAD and D3(BJ) (121 atoms): 6,823 s on 16 vCPUs (AMD EPYC).", "first guesses at the step's saddles with the learned potential PET-MAD and D3(BJ) (121 atoms): 361 s on 16 vCPUs (Intel Xeon).", "searches for saddles and their ends with a learned potential, and not DFT, 3 runs (121 atoms): 35 to 281 s each on one shared H100.", "turning groups about their bonds, with no energies: 2 s on 4 vCPUs (Intel Xeon).", "checks of the proposed structures with the learned potential PET-MAD and D3(BJ) (121 atoms): 547 s on 8 vCPUs (AMD EPYC).", "r²SCAN+rVV10 search for saddles and their ends in the DFT code, with the learned potential PET-MAD choosing the steps, 5 runs (121 atoms): 235 to 3,284 s each on 16 vCPUs (AMD EPYC, Intel Xeon).", "rev-vdW-DF2 single point of a molecule in the DFT code, with a search for lower electronic states (16 atoms): 27 s on 8 vCPUs (AMD EPYC).", "optB88-vdW single point of a molecule in the DFT code, with a search for lower electronic states (16 atoms): 27 s on 8 vCPUs (AMD EPYC).", "HSE06-D3(BJ) single point of a molecule in the DFT code, with a search for lower electronic states (16 atoms): 35 s on 8 vCPUs (AMD EPYC).", "ωB97M-V single point of a molecule in the DFT code, with a search for lower electronic states (16 atoms): 96 s on 8 vCPUs (AMD EPYC).", "rev-vdW-DF2 single point, with a search for lower electronic states, 3 runs (105 to 121 atoms): 53 to 77 s each on 16 vCPUs (AMD EPYC).", "optB88-vdW single point, with a search for lower electronic states, 3 runs (105 to 121 atoms): 46 to 79 s each on 16 vCPUs (AMD EPYC).", "HSE06-D3(BJ) single point, with a search for lower electronic states, 2 runs (105 to 121 atoms): 19 to 24 s each on one H200.", "ωB97M-V single point, with a search for lower electronic states, 2 runs (105 to 121 atoms): 49 to 50 s each on one H200.", "rev-vdW-DF2 single points on 3 structures in the DFT code, with a search for lower electronic states (121 atoms): 191 s on 16 vCPUs (AMD EPYC).", "optB88-vdW single points on 3 structures in the DFT code, with a search for lower electronic states (121 atoms): 172 s on 16 vCPUs (AMD EPYC).", "HSE06-D3(BJ) single points on 3 structures in the DFT code, with a search for lower electronic states (121 atoms): 56 s on one H200.", "ωB97M-V single points on 3 structures in the DFT code, with a search for lower electronic states (121 atoms): 139 s on one H200.", "r²SCAN+rVV10 force constants by finite differences in the DFT code, 10 runs (105 to 121 atoms): 376 to 2,431 s each on 16 vCPUs (AMD EPYC, Intel Xeon).", "r²SCAN+rVV10 force constants by finite differences in the DFT code (16 atoms): 436 s on 8 vCPUs (AMD EPYC).", "HSE06-D3(BJ) single point, with a search for lower electronic states (121 atoms): 1,009 s on 16 vCPUs (Intel Xeon).", "ωB97M-V single point, with a search for lower electronic states (121 atoms): 2,857 s on 16 vCPUs (Intel Xeon)."]}